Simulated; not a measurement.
{"formula": "ZrVAl", "space_group": "Amm2", "property": "electric field gradients and quadrupole couplings", "method": {"name": "r²SCAN", "program": "dft", "known_error": "In our tests on 74 crystals, none a known magnet or with a U, 83 quadrupole couplings lay typically 10% from the measured ones, but small ones can be far off, and in four salts with nearly degenerate d orbitals Fe's Mössbauer splittings were mostly 1.6 to 3 times too large."}, "notes": ["The gradients are for atoms at rest. Vzz is the tensor's principal value of largest size. A coupling is the size of eQVzz/h, for the isotope's tabulated quadrupole moment Q (Stone, IAEA, INDC(NDS)-0833, 2021). A site's number counts its element's sites in the structure's order.", "The gradients are those of the magnetic state, whose order, uneven filling of the orbitals or slight distortion can give a site a gradient or an asymmetry that the structure's symmetry forbids. Where it makes a site's atoms differ, the largest is given. An NQR line leaves out the hyperfine field of that order, which would split it.", "The remaining notes are on the crystal's structure and ground state.", "r²SCAN can give a metal moments that are too large, or that the real one lacks, and can choose the wrong order.", "r²SCAN's large moments on V made several metals' volumes over 5% too large in our tests."], "caution": "Some of these results are doubtful; see the notes after them.", "values": {"sites": {"Zr1": {"Vzz_1e21_V_per_m2": -2.48, "asymmetry": 0.76, "isotope": "91Zr", "quadrupole_coupling_size_MHz": 10.5, "highest_NQR_line_MHz": 2.9}, "Zr2": {"Vzz_1e21_V_per_m2": 5.19, "asymmetry": 0.59, "isotope": "91Zr", "quadrupole_coupling_size_MHz": 22.1, "highest_NQR_line_MHz": 6.25}, "V1": {"Vzz_1e21_V_per_m2": -0.39, "asymmetry": 0.03, "isotope": "51V", "quadrupole_coupling_size_MHz": 0.493, "highest_NQR_line_MHz": 0.106}, "V2": {"Vzz_1e21_V_per_m2": 0.79, "asymmetry": 0.81, "isotope": "51V", "quadrupole_coupling_size_MHz": 0.989, "highest_NQR_line_MHz": 0.197}, "V3": {"Vzz_1e21_V_per_m2": -0.52, "asymmetry": 0.65, "isotope": "51V", "quadrupole_coupling_size_MHz": 0.649, "highest_NQR_line_MHz": 0.133}, "Al1": {"Vzz_1e21_V_per_m2": -1.38, "asymmetry": 0.08, "Vzz_axis": "towards a neighbouring V", "isotope": "27Al", "quadrupole_coupling_size_MHz": 4.91, "highest_NQR_line_MHz": 1.47}, "Al2": {"Vzz_1e21_V_per_m2": -2.05, "asymmetry": 0.13, "Vzz_axis": "towards a neighbouring V", "isotope": "27Al", "quadrupole_coupling_size_MHz": 7.26, "highest_NQR_line_MHz": 2.17}}}, "structure": {"cell": {"a": 8.721, "b": 5.311, "c": 9.138}, "sites": [["Zr", "4c", 0.1844, 0, 0], ["Zr", "4c", 0.3097, 0, 0.3351], ["V", "2a", 0, 0, 0.4943], ["V", "2b", 0.5, 0, 0.8358], ["V", "4d", 0, 0.2304, 0.2539], ["Al", "4c", 0.2452, 0, 0.67], ["Al", "4e", 0.5, 0.2439, 0.0816]], "relaxed_in": "r²SCAN", "starting_structure": "a calculated one from the Materials Project"}, "ground_state": {"method": "r²SCAN", "program": "dft", "energy_above_hull_meV_per_atom": 61, "magnetic_order": "antiferromagnetic"}, "notes_on_the_results": {"notes": ["By Löwdin's projections, Al1's p orbital along the axis of Vzz holds 0.94 electrons, and the two across it 0.85 each on average; Al2's p orbital along the axis of Vzz holds 0.95 electrons, and the two across it 0.80 each on average. These counts move charge from anions to cations, so they compare only between sites with like neighbours, and to about 0.03 electron. In our tests an imbalance of under 0.2 electron followed the gradient poorly.", "At Zr1, Zr2, V1, V2 and V3, a coarser mesh of k-points may change the gradient by up to a quarter, or by 0.04 × 10²¹ V/m² where it is small.", "Where the asymmetry is near 1, Vzz's sign and axis say little."]}, "run_times": {"this_property": ["r²SCAN single point with electric field gradients, 2 runs (24 atoms, spin-polarised): 96 s (224 k-points) and 2.3 min (450 k-points) on 16 vCPUs (AMD EPYC).", "r²SCAN single point (24 atoms, 240 k-points, spin-polarised): 2.5 min on 16 vCPUs (Intel Xeon).", "Together these used 1.7 vCPU-hours."]}}